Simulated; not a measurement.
{"formula": "C18H13Br", "space_group": "P-1", "property": "refractive index and optical absorption", "method": {"name": "r²SCAN+rVV10 by independent particles, moved to HSE06's gap, without excitons, local fields, phonons or spin–orbit coupling", "program": "dft", "known_error": "In our tests on three crystals of molecules or rare-gas atoms the refractive index was 6 to 9% too high, partly because their relaxed cells are denser than the measured ones."}, "notes": ["Local fields, which are strong in a molecule or a molecular ion, would lower the index most along its bonds, and can halve the birefringence.", "The onsets rest on HSE06's gap, which is too narrow in such crystals, and leave out excitons, which lower a real edge and so take back much of that error, or reverse it. In our two tests, that gap lay 0.3 and 0.4 eV above the measured edge of absorption.", "Coordinates of k are in the reciprocal axes of the conventional cell.", "The remaining notes are on the crystal's structure and ground state.", "In a crystal of molecules, the gap in r²SCAN+rVV10 was typically 35 to 45% narrower than by G₀W₀ in our tests."], "structure": {"cell": {"a": 6.967, "b": 9.59, "c": 10.211, "alpha": 83.56, "beta": 80.14, "gamma": 77.77}, "sites": [["C", "2i", 0.0101, 0.1771, 0.4424], ["C", "2i", 0.0501, 0.8361, 0.6779], ["C", "2i", 0.0756, 0.7049, 0.4851], ["C", "2i", 0.1953, 0.7295, 0.7286], ["C", "2i", 0.2134, 0.1135, 0.8608], ["C", "2i", 0.2238, 0.6005, 0.5328], ["C", "2i", 0.2275, 0.6071, 0.9502], ["C", "2i", 0.2427, 0.2353, 0.7789], ["C", "2i", 0.2418, 0.7303, 0.8646], ["C", "2i", 0.258, 0.6023, 0.0811], ["C", "2i", 0.2824, 0.6124, 0.6538], ["C", "2i", 0.2898, 0.8484, 0.9132], ["C", "2i", 0.3022, 0.718, 0.1313], ["C", "2i", 0.3202, 0.9786, 0.8265], ["C", "2i", 0.3181, 0.84, 0.0463], ["C", "2i", 0.3828, 0.2244, 0.664], ["C", "2i", 0.4616, 0.9688, 0.711], ["C", "2i", 0.4945, 0.0913, 0.6314], ["H", "2i", 0.0198, 0.0726, 0.2651], ["H", "2i", 0.026, 0.6942, 0.3924], ["H", "2i", 0.1254, 0.0955, 0.4798], ["H", "2i", 0.1042, 0.1224, 0.9505], ["H", "2i", 0.1549, 0.339, 0.8042], ["H", "2i", 0.1877, 0.5167, 0.9143], ["H", "2i", 0.291, 0.509, 0.4757], ["H", "2i", 0.3247, 0.7143, 0.2339], ["H", "2i", 0.3577, 0.93, 0.0837], ["H", "2i", 0.407, 0.3188, 0.5999], ["H", "2i", 0.3959, 0.5302, 0.6926], ["H", "2i", 0.3939, 0.916, 0.457], ["H", "2i", 0.4533, 0.1354, 0.3152], ["Br", "2i", 0.228, 0.4345, 0.1947]], "relaxed_in": "r²SCAN+rVV10", "starting_structure": "a measured one from the Crystallography Open Database"}, "values": {"refractive_index_at_long_wavelengths": 1.85, "electronic_permittivity": 3.42, "refractive_index_at_589_nm": 1.91, "refractive_index_at_589_nm_by_polarisation": {"nearly perpendicular to the bc plane": 1.7, "at 40° from c": 1.96, "at 47° from b": 2.05}, "birefringence_at_long_wavelengths": 0.3, "birefringence_at_589_nm": 0.345, "abbe_number": 18, "onset_of_direct_absorption_at_1_per_μm_eV": 4.13, "onset_above_band_gap_eV": 0.02, "onset_of_direct_absorption_at_10_per_μm_eV": 4.31, "direct_absorption_at_589_nm_per_μm": 0, "efficiency_of_an_ideal_solar_cell_0.5_μm_thick_by_direct_absorption_percent": 0.0}, "ground_state": {"method": "r²SCAN+rVV10", "program": "dft", "energy_above_hull_meV_per_atom": 161, "magnetic_order": "none"}, "notes_on_the_results": {"notes": ["Every transition is moved up by 0.69 eV, which makes the least direct gap 4.13 eV, as in HSE06. That is also its band gap, to within 0.02 eV.", "The transition across r²SCAN+rVV10's least direct gap, at the zone-boundary point k = (0.5, 0.5, 0.5), is allowed: its Kane energy 2|p|²/m is 1.21 eV, as a mean over polarisations.", "Some polarisation reaches 1 per μm at 4.13 eV, and at 4.68 eV all of them do, a spread of 0.55 eV. The first polarisation lies at 27° from b and the last at 35° from a, 79° apart.", "Up to 11 eV, the mean ε₂, smoothed by 0.1 eV, has peaks of 4.8 at 4.9 eV, 5.0 at 6.0 eV and 1.6 at 9.1 eV.", "The remaining notes are on the crystal's structure and ground state.", "Its volume ends 8% smaller than in the measured structure from which it began. The calculation leaves out thermal and zero-point expansion."]}, "run_times": {"this_property": ["HSE06 single point with band energies (64 atoms, 12 k-points, bands at 6 k-points): 36 s on 32 vCPUs (Intel Xeon).", "r²SCAN+rVV10 single point with independent-particle optics (64 atoms, 36 k-points, 249 bands, k·p interpolation between the k-points): 52 s on 16 vCPUs (AMD EPYC).", "r²SCAN+rVV10 single point with independent-particle optics (64 atoms, 36 k-points, 1 k-point for the optics, 90 empty bands): 55 s on 16 vCPUs (Intel Xeon).", "Together these used 48 vCPU-minutes."]}}